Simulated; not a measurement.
{"formula": "MgZr4(PO4)6", "space_group": "Pc", "property": "band gap", "method": {"name": "HSE06, without phonons or spin–orbit coupling, but for the values that name the coupling", "program": "dft"}, "notes": ["Coordinates of k are in the reciprocal axes of the conventional cell."], "structure": {"cell": {"a": 8.902, "b": 8.947, "c": 15.266, "beta": 125.21}, "sites": [["Mg", "2a", 0.0104, 0.0426, 0.0139], ["Zr", "2a", 0.109, 0.3052, 0.5655], ["Zr", "2a", 0.3315, 0.2669, 0.3006], ["Zr", "2a", 0.5934, 0.2217, 0.0628], ["Zr", "2a", 0.8222, 0.2259, 0.7857], ["P", "2a", 0.2154, 0.3708, 0.8239], ["P", "2a", 0.4254, -0.0022, 0.1723], ["P", "2a", 0.5047, 0.4986, 0.1887], ["P", "2a", 0.721, 0.1304, 0.5321], ["P", "2a", 0.9345, 0.3348, 0.0398], ["P", "2a", 0.9946, 0.139, 0.3292], ["O", "2a", 0.0242, 0.2538, 0.4125], ["O", "2a", 0.0624, 0.3313, 0.8377], ["O", "2a", 0.0987, 0.2429, 0.1307], ["O", "2a", 0.1573, 0.3197, 0.7123], ["O", "2a", 0.1628, 0.1388, 0.3253], ["O", "2a", 0.2345, 0.082, 0.6071], ["O", "2a", 0.242, 0.4589, 0.3319], ["O", "2a", 0.355, 0.3858, 0.6159], ["O", "2a", 0.3905, 0.2882, 0.9092], ["O", "2a", 0.4301, 0.0979, 0.2545], ["O", "2a", 0.4336, 0.0866, 0.0897], ["O", "2a", 0.4545, 0.4167, 0.2558], ["O", "2a", 0.5203, 0.3923, 0.1169], ["O", "2a", 0.5648, 0.2338, 0.4517], ["O", "2a", 0.5799, 0.1156, 0.7299], ["O", "2a", 0.6634, 0.0333, 0.0118], ["O", "2a", 0.6888, 0.4201, 0.7604], ["O", "2a", 0.7811, 0.3493, 0.0543], ["O", "2a", 0.7868, 0.1789, 0.6452], ["O", "2a", 0.8188, 0.17, 0.2198], ["O", "2a", 0.8856, 0.1421, 0.5228], ["O", "2a", 0.8749, 0.2329, 0.942], ["O", "2a", 0.9899, 0.511, 0.5255], ["O", "2a", 0.9747, 0.017, 0.8688]], "relaxed_in": "r²SCAN", "starting_structure": "a calculated one from the Materials Project"}, "values": {"band_gap_eV": 6.37, "gap_type": "indirect, but nearly direct", "valence_top_at": "Γ", "conduction_bottom_at": "zone-boundary point k = (0, 0.5, 0)", "least_direct_gap_eV": 6.39, "least_direct_gap_at": "Γ", "band_gap_with_spin_orbit_eV": 6.36}, "ground_state": {"method": "r²SCAN", "program": "dft", "energy_above_hull_meV_per_atom": 6, "band_gap_eV": 5.16, "magnetic_order": "none"}, "notes_on_the_results": {"notes": ["The gap with spin–orbit coupling is HSE06's, less the 0.01 eV that the coupling takes from the gap in r²SCAN on this structure."], "on_the_method": {"known_error": "In our tests on 19 crystals other than halides to which it gave over 6 eV, HSE06 missed the measured gap, mostly an edge of absorption, by 0.65 eV on average, and was usually too narrow."}}, "run_times": {"this_property": ["HSE06 single point with band energies (70 atoms, 8 k-points, bands at 6 k-points): 72 s on 32 vCPUs (AMD EPYC).", "r²SCAN+SOC single point with band energies (70 atoms, 12 k-points, with a search for the band edges over many further k-points): 10 min on 16 vCPUs (AMD EPYC).", "Together these used 3.3 vCPU-hours.", "Of these, the runs added for a study of the band edges with spin–orbit coupling (methods run: r²SCAN+SOC) used 2.7 vCPU-hours.", "A calculation may also rest on runs that weren't added for it."]}}